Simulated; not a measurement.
{"formula": "Ca2Pt4CuSn3", "space_group": "P-4m2", "property": "electric field gradients and quadrupole couplings", "method": {"name": "r²SCAN", "program": "dft", "known_error": "These runs use's own PAW data, which differ from the ground state's."}, "notes": ["The gradients are for atoms at rest. Vzz is the tensor's principal value of largest size. A coupling is the size of eQVzz/h, for the isotope's tabulated quadrupole moment Q (Stone, IAEA, INDC(NDS)-0833, 2021). A site's number counts its element's sites in the structure's order.", "Spin–orbit coupling is left out, which can move the gradients at and beside Pt and Sn. In our tests it moved some heavy elements' by next to nothing, and Bi's in Bi₂Se₃ by over half."], "caution": "Some of these results are doubtful; see the notes after them.", "values": {"sites": {"Ca": {"Vzz_1e21_V_per_m2": 2.15, "asymmetry": 0.1, "isotope": "43Ca", "quadrupole_coupling_size_MHz": 2.12, "highest_NQR_line_MHz": 0.454}, "Pt1": {"Vzz_1e21_V_per_m2": 1.8, "asymmetry": 0.0, "Vzz_axis": "along c"}, "Pt2": {"Vzz_1e21_V_per_m2": 1.05, "asymmetry": 0.0, "Vzz_axis": "along c"}, "Pt3": {"Vzz_1e21_V_per_m2": 12.8, "asymmetry": 0.58, "Vzz_axis": "at right angles to c"}, "Cu": {"Vzz_1e21_V_per_m2": -0.67, "asymmetry": 0.0, "isotope": "63Cu", "quadrupole_coupling_size_MHz": 3.55, "highest_NQR_line_MHz": 1.77}, "Sn1": {"Vzz_1e21_V_per_m2": -7.45, "asymmetry": 0.0}, "Sn2": {"Vzz_1e21_V_per_m2": -11.1, "asymmetry": 0.05}}}, "structure": {"cell": {"a": 4.217, "c": 11.666}, "sites": [["Ca", "2g", 0, 0.5, 0.2682], ["Pt", "1a", 0, 0, 0], ["Pt", "1b", 0.5, 0.5, 0], ["Pt", "2g", 0, 0.5, 0.6382], ["Cu", "1c", 0.5, 0.5, 0.5], ["Sn", "1d", 0, 0, 0.5], ["Sn", "2g", 0, 0.5, 0.8611]], "relaxed_in": "r²SCAN", "starting_structure": "a calculated one from the Alexandria database"}, "ground_state": {"method": "r²SCAN", "program": "dft", "energy_above_hull_meV_per_atom": 69, "magnetic_order": "none"}, "notes_on_the_results": {"notes": ["At Pt1, a coarser mesh of k-points changes the gradient by 20%.", "At Pt2, a coarser mesh of k-points changes the gradient by 11%.", "By Löwdin's projections in the DFT code, Pt1's d orbitals hold 9.07 electrons, and dxy + dx²−y² − (dxz + dyz)/2 − dz² is −0.04, with z along the axis of Vzz; Pt2's d orbitals hold 9.07 electrons, and dxy + dx²−y² − (dxz + dyz)/2 − dz² is −0.04, with z along the axis of Vzz; Pt3's d orbitals hold 9.17 electrons, and dxy + dx²−y² − (dxz + dyz)/2 − dz² is −0.10, with z along the axis of Vzz. These counts move charge from anions to cations, so they compare only between sites with like neighbours, and to about 0.03 electron. A positive imbalance makes Vzz more positive, but uneven p orbitals, which aren't counted, often outweigh it.", "The gradient at Pt1, Pt2 and Pt3 is what is left of large parts that cancel.", "At Ca, Cu, Sn1 and Sn2, a coarser mesh of k-points may change the gradient by up to a quarter, or by 0.04 × 10²¹ V/m² where it is small.", "We haven't compared a gradient at Pt1, Pt2 and Pt3 with measurement, so the known error doesn't cover it."]}, "run_times": {"this_property": ["r²SCAN single point with electric field gradients (10 atoms, 1,960 k-points): 2.7 min on 4 vCPUs (Intel Xeon).", "r²SCAN single point with electric field gradients on a coarser k-mesh as a check (10 atoms, 968 k-points): 55 s on 4 vCPUs (Intel Xeon).", "r²SCAN single point (10 atoms, 432 k-points): 58 s on 4 vCPUs (Intel Xeon).", "Together these used 18 vCPU-minutes."]}}